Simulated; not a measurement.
{"formula": "Ca2BiF", "space_group": "P2_1/c", "property": "point defect", "of": {"defect": "F on Bi's site"}, "method": {"name": "r²SCAN+rVV10 supercell at one k-point, searched from several starting structures in PBEsol, corrected for its size, and set against HSE06's band edges", "program": "VASP 6.6.1, with our DFT code for the band edges and the permittivity, and pydefect 0.10.1 for the correction"}, "notes": ["Charges from +2 to 0 were calculated, in a supercell of 48 atoms whose images lie 9.7 Å apart. There, at one mean-value k-point, away from Γ, VASP relaxed eleven defect structures with PBEsol, and then, with r²SCAN+rVV10, the best at each charge that the defect held. A relaxation stops, often at its first step in the second functional, once it is predicted to gain under 4 meV more in the first or 8 meV in the second, and that gain is counted. One that runs out of steps may have up to 50 meV left. The size correction (after Kumagai and Oba) uses a static permittivity of 13 to 29 by axis.", "F₂ is taken as no richer than at 1000 K and 1 bar, and all else is at 0 K.", "Only the nearest neighbours are listed, so longer bonds may be left out.", "The remaining notes are on the crystal's structure and ground state.", "Without spin–orbit coupling, the gap in r²SCAN+rVV10 of a compound of Pb, Bi or Po can be far wider than the real one, as it is in PbTe and Bi₂Te₃.", "With spin–orbit coupling a gap in r²SCAN+rVV10 is usually too narrow, so it needn't be nearer the real one than the gap without."], "caution": "Some of these results are doubtful; see the notes after them.", "values": {"host_band_gap_eV": 1.56, "stable_charges": [2, 1, 0], "further_charges_may_be_stable": true, "transition_levels": [{"charges": "+2/+1", "above_valence_band_eV": 0.56, "below_conduction_band_eV": 1.0}, {"charges": "+1/0", "above_valence_band_eV": 1.22, "below_conduction_band_eV": 0.34}], "formation_energy_with_fermi_level_at_valence_band_top_eV": {"+2": -0.01, "+1": 0.55, "0": 1.77}, "formation_energy_with_fermi_level_in_mid_gap_eV": 1.33, "growth_for_these_energies": {"favours_the_defect": "most", "chemical_potentials_from_elements_at_0_K_eV": {"F": -6.18, "Bi": -1.96}, "in_equilibrium_with": ["the phases into which the crystal would decompose, in its place", "solid CaF₂ from the Materials Project", "solid Ca₅Bi₃F (structure by analogy)", "solid Ca₅Bi₃ from the Materials Project"]}, "opposite_growth": {"chemical_potentials_from_elements_at_0_K_eV": {"F": -5.74, "Bi": -0.63}, "in_equilibrium_with": ["the phases into which the crystal would decompose, in its place", "solid CaF₂ from the Materials Project", "solid Ca₅Bi₃F (structure by analogy)", "solid Ca₂BiF₂ from Alexandria"], "adds_to_formation_energy_eV": 0.89}, "unpaired_electrons": {"+2": 0, "+1": 1, "0": 0}, "capture_of_a_carrier": {"charge_before": 2, "captures": "electron", "zero_phonon_line_eV": 1.0, "relaxation_energy_eV": 0.38, "mean_phonon_energy_meV": 24, "huang_rhys_factor": 15.7, "classical_barrier_to_nonradiative_capture_eV": 0.25, "emission_peak_if_radiative_eV": 0.62, "emission_width_at_300_K_eV": 0.34}}, "structure": {"cell": {"a": 9.001, "b": 6.67, "c": 7.064, "beta": 101.91}, "sites": [["Ca", "4e", 0.0428, 0.2398, 0.3807], ["Ca", "4e", 0.3574, 0.5064, 0.2185], ["Bi", "4e", 0.2821, 0.5113, 0.688], ["F", "4e", 0.0993, 0.0449, 0.6561]], "relaxed_in": "r²SCAN+rVV10", "starting_structure": "a calculated one from the Alexandria database"}, "ground_state": {"method": "r²SCAN+rVV10", "program": "our DFT code", "energy_above_hull_meV_per_atom": 18, "magnetic_order": "none"}, "notes_on_the_results": {"notes": ["Aligned by the mean electrostatic potential, HSE06's valence-band top lies 0.11 eV below r²SCAN+rVV10's, and its conduction-band bottom level with r²SCAN+rVV10's, whose gap is 1.45 eV with the supercell's settings. These values leave out spin–orbit coupling, which narrows the ground state's gap by 0.42 eV. Unless it is said below, a deep level stays put while those edges move, so its depth changes by that edge's shift.", "At a charge of +2, it has 3 Ca at 2.28 to 2.32 Å and 3 F at 2.69 to 3.31 Å, where Bi had 8 Ca at 3.18 to 3.67 Å and 3 F at 3.50 to 3.82 Å (of which 5 Ca are now 4.14 to 4.81 Å away), and lies 1.5 Å off the site. At a charge of +1, with one unpaired electron and 50% of the atoms' spin on four Ca, one F and one Bi, it has 3 Ca at 2.23 to 2.28 Å and 3 F at 2.64 to 3.29 Å, where Bi had 8 Ca at 3.18 to 3.67 Å and 3 F at 3.50 to 3.82 Å (of which 5 Ca are now 4.14 to 4.83 Å away), and lies 1.7 Å off the site. At a charge of 0, it has 3 Ca at 2.19 to 2.25 Å and 3 F at 2.61 to 3.27 Å, where Bi had 8 Ca at 3.18 to 3.67 Å and 3 F at 3.50 to 3.82 Å (of which 5 Ca are now 4.11 to 4.85 Å away), and lies 1.8 Å off the site.", "These energies put the crystal 18 meV per atom above its competing phases of other formulas, which is within the functional's error, so it is taken as level with them, which narrows the chemical potentials' range or fixes them.", "At a charge of +2 the defect can capture an electron from the conduction-band bottom, which frees 1.00 eV. The atoms then move, by 3.2 amu^½ Å in mass-weighted distance, and give 0.38 eV to phonons, so the emission peaks at 0.62 eV. Of that relaxation, 0.15 eV is the correction for the cell's size, mostly for the ions' polarisation beyond it. The motion and its forces are only those within the cell. By the forces that set off that motion, the phonons' mean energy is 24 meV, and so the Huang–Rhys factor is 16. That makes the band 0.23 eV wide at half its height in the cold, and 0.34 eV at 300 K. The two states' parabolas cross 0.25 eV up, which is the classical barrier to capture without light. Any error in HSE06's gap passes into these energies. Stiff modes rule the phonons' mean energy, so the Huang–Rhys factor is a lower bound. In our tests in GaN, this method's emission peaks were 0.15 to 0.9 eV too low.", "No run was made at a negative charge, since the search stops where PBEsol shows no level of the defect's own for more electrons, so such a state isn't ruled out."], "on_the_method": {"known_error": "This sort of defect wasn't checked systematically, but donors' levels deeper than 0.1 eV were 0.4 eV from measured ones on average, and anion vacancies' 0.6 eV; formation energies were 0.5 eV off for Schottky and Frenkel pairs, nearly all in halides, and a like calculation of neutral oxygen vacancies was 0.8 eV off."}}, "run_times": {"this_property": ["Our DFT code, r²SCAN single point (16 atoms, 24 k-points): 14 s on 4 vCPUs (AMD EPYC).", "Our DFT code, r²SCAN single point (16 atoms, 90 k-points): 11 s on 16 vCPUs (AMD EPYC).", "Our DFT code, r²SCAN single point with band energies (16 atoms, 24 k-points, bands at 74 k-points): 17 s on 16 vCPUs (AMD EPYC).", "Our DFT code, r²SCAN single point with band energies, 3 runs (16 atoms): from 17 s (24 k-points, bands at 10 k-points) to 24 s (24 k-points, bands at 22 k-points) on 4 vCPUs (AMD EPYC), summing to 62 s.", "Our DFT code, HSE06 single point with band energies (16 atoms, 40 k-points, bands at 2 k-points): 2.1 min on 32 vCPUs (AMD EPYC).", "Our DFT code, r²SCAN DFPT Γ-point phonons, permittivity and Born charges with their ground state (16 atoms, 36 k-points, 100-point k-mesh for the density and further k-points of its own for the field's response): 2.0 min on 16 vCPUs (AMD EPYC).", "pydefect, finite-size charge corrections, 10 runs: 2 to 3 s each on 4 vCPUs (AMD EPYC), summing to 21 s.", "Its runs, timed or not, include those on the perfect crystal, and any on an element, but not those behind its hull of competing phases."]}}